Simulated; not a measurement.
{"material": "amorphous C₄₂H₂₉Si₂₉ at 2.321 g/cm³", "nominal_atomic_percent": {"C": 42.0, "H": 29.0, "Si": 29.0}, "how_its_cells_were_made": "Learned potentials (NEPs) cooled 6 melts of about 124 atoms (starting temperature 3400 to 4000 K) at 7.4 to 31 K/ps, at the stated density. Of several coolings of each, the amorphous one of lowest energy was annealed by the learned potential PET-MAD. The amorphous ones were 6 from the NEP fitted to PBEsol. VASP, in r²SCAN+rVV10 without spin, then relaxed each glass's atoms at 0 K. Springs hindered gas molecules from forming while it was hot. The density is an input. So fast a quench leaves far more dangling bonds than a real film has, and the composition may really crystallise or unmix.", "cell": "Number 6 of 6. One cell's values scatter about the glass's.", "atoms_in_the_cell": {"C": 52, "H": 36, "Si": 36}, "structure": {"method": "A learned potential's quench, last relaxed in r²SCAN+rVV10 by our DFT code.", "cubic_cell_side_angstrom": 10.615, "positions_angstrom": {"C": [[2.03, 0.47, 0.5], [9.13, 3.38, 7.89], [3.26, 7.94, 4.45], [2.91, 7.15, 7.97], [2.41, 3.08, 6.31], [6.17, 2.6, 9.67], [0.98, 8.91, 3.98], [6.16, 4.37, 7.34], [3.45, 8.52, 7.67], [0.71, 6.24, 4.84], [10.55, 4.9, 5.08], [0.03, 9.79, 3.24], [2.87, 9.83, 0.07], [5.68, 6.86, 8.34], [3.25, 0.19, 5.56], [9.95, 6.91, 2.03], [5.84, 8.14, 2.36], [0.14, 8.43, 7.07], [4.49, 7.06, 0.44], [6.61, 3.59, 1.92], [8.82, 8.19, 4.54], [7.6, 5.11, 4.33], [5.41, 8.25, 0.86], [5.14, 10.18, 9.09], [9.39, 8.17, 9.55], [3.47, 4.92, 4.24], [3.51, 4.56, 9.05], [8.5, 6.37, 6.92], [3.24, 6.12, 6.82], [9.02, 1.72, 3.42], [5.35, 2.82, 4.62], [8.23, 9.67, 4.79], [7.68, 9.22, 7.87], [10.3, 0.84, 6.06], [0.95, 2.96, 10.03], [4.74, 5.48, 3.41], [7.9, 5.21, 9.75], [9.32, 5.03, 10.32], [5.67, 8.88, 6.05], [1.62, 5.6, 0.48], [0.2, 7.75, 9.85], [2.0, 0.51, 8.14], [1.93, 5.65, 1.94], [5.93, 7.41, 5.43], [0.66, 5.28, 7.94], [2.28, 8.67, 3.61], [3.66, 3.38, 1.13], [4.91, 0.89, 1.42], [7.2, 1.22, 6.99], [4.64, 2.04, 7.5], [9.96, 0.5, 8.81], [2.42, 2.08, 3.39]], "H": [[9.15, 6.23, 2.34], [2.65, 9.18, 2.71], [5.47, 0.63, 2.32], [3.58, 7.13, 1.06], [1.39, 2.99, 5.96], [6.75, 7.51, 2.38], [1.9, 1.27, 3.89], [7.82, 10.4, 10.46], [2.47, 8.9, 0.48], [1.27, 0.12, 1.2], [0.48, 2.9, 0.42], [6.19, 9.11, 2.72], [8.62, 7.65, 10.15], [1.63, 2.79, 3.08], [3.84, 0.52, 4.7], [8.2, 2.24, 3.93], [8.65, 1.36, 2.45], [6.34, 8.18, 0.28], [9.83, 4.75, 4.3], [9.82, 2.45, 3.24], [7.48, 9.85, 4.0], [7.17, 5.53, 10.49], [6.83, 4.5, 1.34], [0.48, 10.38, 2.45], [8.28, 5.11, 3.47], [4.99, 6.16, 0.83], [8.29, 9.17, 1.9], [7.56, 3.05, 1.97], [9.24, 4.35, 0.58], [5.57, 1.86, 4.13], [0.62, 4.06, 4.99], [8.03, 4.38, 5.02], [2.23, 0.02, 5.18], [0.8, 8.51, 10.37], [0.44, 1.59, 5.84], [2.17, 6.4, 10.56]], "Si": [[5.16, 6.09, 6.71], [7.23, 5.93, 8.17], [7.7, 6.8, 5.23], [9.02, 7.99, 7.72], [8.67, 9.9, 9.33], [7.48, 3.63, 8.85], [2.41, 4.61, 7.47], [3.41, 4.79, 2.39], [4.93, 7.29, 3.78], [5.99, 2.63, 6.37], [1.03, 1.16, 9.59], [2.45, 4.03, 10.45], [4.89, 3.51, 8.53], [0.83, 6.44, 3.0], [5.89, 1.11, 8.48], [4.73, 9.96, 0.32], [2.59, 6.3, 5.12], [0.41, 10.32, 7.42], [3.22, 9.89, 8.81], [0.01, 7.94, 5.28], [5.65, 8.7, 7.99], [6.09, 4.24, 3.59], [3.83, 9.08, 5.94], [1.04, 7.16, 8.23], [9.1, 1.55, 7.4], [7.18, 10.0, 6.31], [9.78, 4.96, 6.83], [9.32, 8.52, 2.74], [3.04, 1.44, 6.93], [4.11, 6.43, 9.28], [10.52, 6.33, 0.33], [3.44, 3.16, 4.68], [9.61, 0.27, 4.43], [5.44, 2.64, 0.81], [3.15, 1.63, 1.69], [10.41, 4.08, 9.12]]}}, "density": {"method": "It's an input.", "g_per_cm3": 2.32}, "pressure": {"method": "The static pressure at that density, in r²SCAN+rVV10 by our DFT code.", "known_error": "It was within 1.5 GPa of VASP's in 19 films. It depends on the quench, and isn't a prediction of a deposited film's stress.", "gpa": 0.3}, "thermal_conductivity": {"method": "Calculated by the harmonic theory of Allen and Feldman, in r²SCAN+rVV10 without spin, by our plane-wave PAW DFT code. That relaxed the cell's atoms again at its volume, to 0.003 eV/Å, and found its force constants by perturbation theory, at 500 eV and the k-point (¼, ¼, ¼). They were interpolated to 4×4×4 wavevectors, with the long-ranged forces of the Born charges. A mode's diffusivity sums its couplings to the others by the heat flux, and we gave that sum's delta function a Gaussian's standard deviation of 1.9 meV, which is four spacings of the lower half of the modes. The modes have Bose–Einstein statistics, and the structure is frozen at every temperature. Anharmonicity, the long free paths of sound waves, any electrons' heat and a film's interfaces are left out.", "known_error": "It failed its check, and can read far too low. For 17 films of silicon nitride, silicon and carbon at room temperature, it gave a median 0.7 of the measured value, and 0.4 to 1.0 for eight in ten. It told them apart no better than one constant does. Hydrogenated silicon came out at a third of the measured value, and a bulk diamond-like carbon at under a tenth. Three carbon films read 0.8 to 1.5 at room temperature, and 0.4 to 0.9 at 100 K.", "cautions": ["Some of these results are doubtful; see the notes after them."], "at_300_k_w_per_m_k": 0.967, "along_x_y_and_z_at_300_k_w_per_m_k": [1.02, 1.02, 0.851], "by_temperature_w_per_m_k": {"100 K": 0.381, "150 K": 0.598, "200 K": 0.761, "250 K": 0.88, "300 K": 0.967, "400 K": 1.08, "500 K": 1.15, "600 K": 1.19}, "notes_on_the_results": {"cautions": ["In this cell, halving or doubling the Gaussian changes the value at 100 K by 16%."]}}, "dielectric_response": {"method": "Perturbation theory in r²SCAN+rVV10 by our DFT code, on a shifted 2×2×2 mesh, with the ions' part from the harmonic modes at Γ. One soft mode can dominate that part in a cell.", "known_error": "These weren't checked against measurements, and defect levels in a quenched cell's gap can inflate them. In 16 cells the electronic constant was a median 7% above that of a method in VASP, and the static one 11%.", "electronic_dielectric_constant": 5.38, "static_dielectric_constant": 8.12, "mean_born_charges_e": {"C": -1.67, "H": -0.04, "Si": 2.46}}, "run_times": ["r²SCAN+rVV10 relaxation, perturbation theory with a field and Allen–Feldman sums in our DFT code (124 atoms): 620 s on 16 vCPUs (AMD EPYC)."]}